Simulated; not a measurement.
{"formula": "Ca2LaAgSe4", "space_group": "P2/m", "property": "phonon spectrum", "method": {"name": "harmonic phonons by finite displacements in r²SCAN+rVV10", "program": "Our DFT code for the forces and phonopy 4.13 for the interpolation, with our own scripts for the force constants and sums", "known_error": "In our tests of r²SCAN, 11 of 136 crystals with a measured structure had an imaginary mode, and in 7 crystals whose lowest mode was at 20i to 73i cm⁻¹, VASP's lay within 9 cm⁻¹ of it."}, "notes": ["The force constants are from frozen waves at 8 distinct wavevectors, on a superlattice that is at least 8 Å across.", "The LO–TO splitting is from Born charges and ε∞ found by perturbation theory in our DFT code with r²SCAN.", "The optical frequencies at Γ are without the shift of the longitudinal modes.", "The zone's boundary is listed only where a wave doubles the cell.", "The dispersion's lines are in the reciprocal axes of the conventional cell, and run from Γ up to the wave that doubles the primitive cell. A point with * is interpolated, which is least sure for the lowest branches, and can make a real mode imaginary. At ζ = 0 the longitudinal modes have their shift for that direction. On a superlattice under 10 Å across, a low mode with * can be off by half or more, as one was in our test of HfVGe.", "A negative frequency is an imaginary one.", "Wavevectors q are in the reciprocal axes of the conventional cell.", "The remaining notes are on the crystal's structure and ground state.", "r²SCAN+rVV10 puts Cu's and Ag's filled d levels too high, so such a compound's gap is typically 0.6 to 1.1 eV too narrow, and can close."], "caution": "Some of these results are doubtful; see the notes after them.", "values": {"has_imaginary_modes": true, "most_imaginary_frequency_cm-1": -9, "most_imaginary_at": "q = (1/2, 1/2, 1/2)", "highest_frequency_cm-1": 265, "optical_frequencies_at_gamma_cm-1": [12, 23, 37, 66, 76, 89, 94, 100, 118, 136, 139, 141, 144, 158, 167, 178, 179, 184, 194, 211, 238], "highest_longitudinal_frequency_at_gamma_cm-1": 265, "frequencies_at_zone_boundary_cm-1": {"q = (1/2, 1/2, 1/2)": [-9, 30, 38, 46, 72, 77, 85, 88, 95, 101, 109, 128, 138, 139, 143, 144, 164, 169, 178, 181, 192, 192, 221, 235], "q = (0, 1/2, 0)": [-5, 33, 41, 56, 83, 88, 93, 97, 99, 111, 118, 129, 130, 139, 145, 157, 167, 168, 174, 183, 194, 206, 206, 213], "q = (1/2, 1/2, 0)": [3, 33, 40, 69, 70, 85, 95, 104, 109, 109, 114, 123, 136, 137, 141, 149, 166, 167, 171, 177, 192, 196, 212, 225], "q = (0, 1/2, 1/2)": [5, 33, 42, 66, 75, 79, 102, 102, 107, 111, 115, 120, 129, 146, 147, 147, 160, 164, 169, 184, 201, 201, 203, 218], "q = (1/2, 0, 1/2)": [14, 24, 29, 35, 45, 70, 71, 73, 87, 98, 115, 118, 129, 141, 160, 162, 168, 168, 168, 183, 190, 194, 214, 227], "q = (0, 0, 1/2)": [14, 26, 37, 51, 53, 62, 71, 94, 96, 103, 103, 106, 125, 130, 136, 145, 156, 167, 176, 184, 200, 203, 214, 265], "q = (1/2, 0, 0)": [15, 32, 37, 45, 46, 72, 78, 91, 98, 101, 105, 106, 118, 127, 145, 150, 151, 167, 176, 185, 189, 208, 237, 238]}, "dispersion_cm-1": {"(ζ, 0, 0)": {"ζ = 0": [0, 0, 0, 12, 29, 37, 74, 76, 89, 94, 101, 119, 138, 139, 141, 144, 160, 167, 179, 184, 190, 211, 236, 243], "ζ = 1/8*": [11, 13, 18, 22, 33, 38, 74, 76, 90, 94, 103, 116, 136, 141, 141, 143, 159, 167, 178, 184, 191, 211, 236, 242], "ζ = 1/4*": [13, 25, 29, 31, 42, 52, 72, 81, 92, 95, 105, 111, 131, 138, 143, 145, 157, 167, 175, 184, 191, 210, 236, 240], "ζ = 3/8*": [14, 31, 33, 41, 45, 70, 71, 90, 93, 98, 106, 107, 124, 131, 144, 148, 153, 167, 175, 185, 189, 209, 236, 239], "ζ = 1/2": [15, 32, 37, 45, 46, 72, 78, 91, 98, 101, 105, 106, 118, 127, 145, 150, 151, 167, 176, 185, 189, 208, 237, 238]}, "(0, ζ, 0)": {"ζ = 0": [0, 0, 0, 20, 23, 37, 66, 84, 89, 94, 100, 123, 136, 139, 141, 144, 158, 176, 178, 179, 194, 211, 238, 240], "ζ = 1/8*": [18, 22, 25, 31, 38, 49, 65, 89, 93, 100, 100, 119, 135, 140, 141, 146, 157, 176, 178, 180, 193, 207, 234, 238], "ζ = 1/4*": [18, 32, 35, 45, 54, 72, 85, 98, 98, 101, 111, 126, 129, 135, 141, 154, 157, 172, 176, 187, 191, 197, 225, 232], "ζ = 3/8*": [10, 32, 39, 55, 71, 82, 98, 98, 102, 103, 123, 125, 125, 142, 148, 149, 162, 171, 173, 185, 194, 195, 216, 220], "ζ = 1/2": [-5, 33, 41, 56, 83, 88, 93, 97, 99, 111, 118, 129, 130, 139, 145, 157, 167, 168, 174, 183, 194, 206, 206, 213]}, "(0, 0, ζ)": {"ζ = 0": [0, 0, 0, 12, 24, 38, 66, 76, 89, 94, 108, 119, 139, 141, 142, 144, 167, 172, 179, 183, 184, 201, 226, 265], "ζ = 1/8*": [11, 14, 18, 24, 28, 40, 67, 74, 90, 95, 109, 116, 136, 141, 142, 144, 166, 167, 179, 184, 188, 201, 224, 265], "ζ = 1/4*": [13, 22, 33, 35, 38, 55, 69, 70, 93, 98, 111, 111, 133, 138, 143, 144, 157, 167, 178, 184, 194, 201, 221, 265], "ζ = 3/8*": [14, 25, 37, 46, 47, 66, 70, 79, 95, 103, 105, 111, 129, 132, 139, 145, 155, 167, 177, 184, 199, 202, 217, 265], "ζ = 1/2": [14, 26, 37, 51, 53, 62, 71, 94, 96, 103, 103, 106, 125, 130, 136, 145, 156, 167, 176, 184, 200, 203, 214, 265]}}, "density_of_states": {"bin_width_cm-1": 20, "percent_of_modes": [3, 10, 5, 8, 10, 11, 10, 12, 10, 10, 5, 4, 1, 0], "percent_imaginary": 0.2}, "mean_frequency_cm-1": null, "zero_point_energy_meV_per_atom": null, "vibrational_entropy_J_per_K_mol_atoms": null, "isochoric_heat_capacity_J_per_K_mol_atoms": null}, "structure": {"cell": {"a": 7.123, "b": 4.244, "c": 7.33, "beta": 109.55}, "sites": [["Ag", "1a", 0, 0, 0], ["Ca", "1f", 0, 0.5, 0.5], ["Ca", "1g", 0.5, 0, 0.5], ["La", "1e", 0.5, 0.5, 0], ["Se", "2m", 0.2476, 0, 0.744], ["Se", "2n", 0.2478, 0.5, 0.251]], "relaxed_in": "r²SCAN+rVV10", "starting_structure": "a calculated one from the Alexandria database"}, "ground_state": {"method": "r²SCAN+rVV10", "program": "our DFT code", "energy_above_hull_meV_per_atom": 77, "magnetic_order": "none"}, "notes_on_the_results": {"notes": ["There are imaginary modes at 2 of the 8 wavevectors that were calculated. The lowest calculated mode is 9i cm⁻¹ at q = (1/2, 1/2, 1/2). It has 98% of its kinetic energy on Ag. Ag moves furthest. So the crystal would probably distort at 0 K, unless zero-point motion prevents it. Heat can make such a structure stable, which harmonic phonons can't show.", "The sums over the modes don't count as values, since they need every mode to be real. With every imaginary mode, which is 0.2% of all, taken as a real one of the same size, the sums over the zone give a mean frequency of 123 cm⁻¹, a zero-point energy of 23.0 meV per atom, and at 298 K an entropy of 42.9 and a heat capacity of 24.1 J/(K·mol of atoms)."]}, "run_times": {"this_property": ["Our DFT code, r²SCAN+rVV10 single point (8 atoms, 128 k-points): 16 s on 4 vCPUs (AMD EPYC).", "Our DFT code, r²SCAN+rVV10 single point, 77 runs: from 10 s (8 atoms, 128 k-points) to 48 s (16 atoms, 4×4×4 k-mesh) on 16 vCPUs, summing to 25 min.", "Our DFT code, r²SCAN DFPT permittivity and Born charges with their ground state (8 atoms, 80 k-points, further k-points of its own for the field's response): 87 s on 16 vCPUs (Intel Xeon).", "phonopy, phonon spectrum and thermal properties from given force constants (8 atoms): 1 s on 4 vCPUs (AMD EPYC).", "phonopy, phonon density of states from given force constants (8 atoms): 2 s on 4 vCPUs (AMD EPYC).", "phonopy, phonon dispersion from given force constants (8 atoms): 2 s on 4 vCPUs (AMD EPYC).", "Together these used 7.2 vCPU-hours."]}}